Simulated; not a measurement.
{"formula": "Ni6In2N", "space_group": "P4/mmm", "property": "plasma frequency and Fermi velocity", "method": {"name": "r²SCAN", "program": "The DFT code and BoltzTraP2 26.3.1", "known_error": "In our tests on 28 metals, its plasma frequencies missed the measured ones by 13% in the median and were mostly too high, most of all in the magnets Fe and FeSn, at 1.7 and 2.6 times the measured."}, "notes": ["BoltzTraP2 interpolated the bands from 450 irreducible k-points. The sums over the Fermi surface are at 300 K, without spin–orbit coupling. The plasma frequency is Drude's, unscreened. All electrons are taken to have one mean free path λ, which isn't calculated. Correlations that make electrons heavier are left out."], "caution": "The crystal's structure or ground state is in some doubt; see the notes after the results.", "values": {"plasma_frequency_eV": 2.89, "rms_fermi_velocity_1e5_m_per_s": 2.4, "resistivity_times_mean_free_path_1e-16_ohm_m2": 16.2, "lowest_plasma_frequency_eV": 2.25, "highest_plasma_frequency_eV": 3.16, "resistivity_times_mean_free_path_along_best_axis_1e-16_ohm_m2": 13.5, "resistivity_times_mean_free_path_along_worst_axis_1e-16_ohm_m2": 26.6}, "structure": {"cell": {"a": 3.78, "c": 7.525}, "sites": [["Ni", "2e", 0, 0.5, 0.5], ["Ni", "2f", 0, 0.5, 0], ["Ni", "2g", 0, 0, 0.253], ["In", "2h", 0.5, 0.5, 0.263], ["N", "1a", 0, 0, 0]], "relaxed_in": "r²SCAN", "starting_structure": "a calculated one, made by putting other elements into a structure from the Materials Project or the Crystallography Open Database and relaxing it with the learned potential PET-OMat"}, "ground_state": {"method": "r²SCAN", "program": "dft", "energy_above_hull_meV_per_atom": 38, "magnetic_order": "none"}, "notes_on_the_results": {"notes": ["The plasma frequency is 3.16 eV in the ab plane and 2.25 along c, with a root mean square of 2.89. On their own k-mesh, these sums have 0.66 states per eV and atom at the Fermi level.", "The resistivity times λ is 13.5 × 10⁻¹⁶ Ω m² in the ab plane and 26.6 along c, with a harmonic mean of 16.2.", "The remaining notes are on the crystal's structure and ground state.", "Another structure of this formula, one from Alexandria in space group Fm-3m, lies 22 meV per atom below the crystal."]}, "run_times": {"this_property": ["r²SCAN single point with band energies, 2 runs (9 atoms, 432 k-points): 22 s (bands at 75 k-points) and 29 s (bands at 192 k-points) on 4 vCPUs (AMD EPYC).", "r²SCAN single point with band energies, 3 runs (9 atoms, 432 k-points): from 8 s (bands at 450 k-points) to 31 s (bands at 320 k-points) on 16 vCPUs, summing to 50 s.", "BoltzTraP2, band interpolation and Boltzmann transport, 3 runs (9 atoms, 6 bands): from 4 s (75 irreducible k-points) to 5 s (450 irreducible k-points) on 4 vCPUs (Intel Xeon), summing to 14 s.", "Together these used 18 vCPU-minutes."]}}